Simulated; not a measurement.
{"formula": "BaI2", "space_group": "P-62m", "property": "Seebeck coefficient against doping and temperature", "of": {"carriers": "electrons"}, "method": {"name": "Boltzmann equation at a constant relaxation time, on HSE06's bands with spin–orbit coupling, as our own script fitted them to its levels and r²SCAN's", "program": "The DFT code and BoltzTraP2 26.3.1", "known_error": "In our only tests with gaps over 1 eV in r²SCAN, on three oxides and TiCoSb, whose gaps reach 2.2 eV, it fell short of all 14 measured coefficients, typically by a third."}, "notes": ["BoltzTraP2 interpolated the bands from 46 k-points that symmetry leaves distinct, and misses further points near the edges by about 3 meV.", "Each mass is that of one parabolic band with as many electrons and the same conductivity or Seebeck coefficient.", "The values without an axis are for grains of all orientations side by side.", "While one sign of carrier conducts, the coefficient depends on how the relaxation time changes with energy, and not on its length. The second set of values has scattering in proportion to the density of states, which in doped crystals missed measurements by more, nearly always falling short, and sometimes had the wrong sign.", "The highest power factor is sought among the dopings of 10¹⁷ to 10²¹ per cm³ that give the coefficient the carriers' own sign, and leave the Fermi level within 0.5 eV of the gap.", "Doping only moves the Fermi level in the static crystal's bands, which is crude at 10²¹ per cm³. Phonon drag and polarons are left out, and whether the crystal can be so doped or so heated isn't calculated.", "The remaining notes are on the crystal's structure and ground state.", "The gap of a halide in r²SCAN+rVV10 is typically 25 to 35% too narrow, by our tests.", "With spin–orbit coupling a gap in r²SCAN+rVV10 is usually too narrow, so it needn't be nearer the real one than the gap without."], "caution": "Some of these results are doubtful; see the notes after them.", "values": {"net_doping_per_cm3": [1e+18, 1e+19, 1e+20, 1e+21], "seebeck_coefficient_microvolt_per_K": {"300 K": [-409, -218, -71, null], "600 K": [-500, -304, -129, null], "900 K": [-553, -356, -171, null]}, "seebeck_coefficient_with_scattering_by_density_of_states_microvolt_per_K": {"300 K": [-359, -174, -44, null], "600 K": [-449, -255, -88, null], "900 K": [-500, -304, -124, null]}, "seebeck_coefficient_by_axis_microvolt_per_K": {"a": {"300 K": [-409, -217, -70, null], "600 K": [-498, -302, -126, null], "900 K": [-549, -352, -167, null]}, "c": {"300 K": [-410, -219, -74, null], "600 K": [-503, -308, -134, null], "900 K": [-560, -363, -179, null]}}, "conductivity_over_relaxation_time_1e18_per_ohm_m_s": {"300 K": [0.053, 0.53, 5.0, null], "600 K": [0.051, 0.51, 4.9, null], "900 K": [0.049, 0.49, 4.7, null]}, "conductivity_over_relaxation_time_by_axis_1e18_per_ohm_m_s": {"a": {"300 K": [0.051, 0.51, 4.8, null], "600 K": [0.049, 0.49, 4.6, null], "900 K": [0.046, 0.46, 4.4, null]}, "c": {"300 K": [0.057, 0.56, 5.5, null], "600 K": [0.055, 0.55, 5.4, null], "900 K": [0.054, 0.54, 5.3, null]}}, "fermi_level_above_the_conduction_band_bottom_eV": {"300 K": [-0.06, 0.01, 0.14, null], "600 K": [-0.17, -0.05, 0.13, null], "900 K": [-0.31, -0.12, 0.1, null]}, "conductivity_mass_in_electron_masses": {"300 K": [0.53, 0.53, 0.56, null], "600 K": [0.55, 0.55, 0.58, null], "900 K": [0.58, 0.58, 0.6, null]}, "seebeck_mass_in_electron_masses": {"300 K": [0.52, 0.52, 0.53, null], "600 K": [0.52, 0.53, 0.53, null], "900 K": [0.53, 0.53, 0.54, null]}, "highest_power_factor_over_relaxation_time_1e10_W_per_m_K2_s": {"300 K": 3.0, "600 K": 8.1, "900 K": 14}, "doping_at_that_power_factor_per_cm3": {"300 K": 3e+19, "600 K": 9e+19, "900 K": 2e+20}, "seebeck_coefficient_at_that_power_factor_microvolt_per_K": {"300 K": -137, "600 K": -134, "900 K": -142}, "gap_of_these_bands_eV": 3.5}, "structure": {"cell": {"a": 9.151, "c": 5.142}, "sites": [["Ba", "1a", 0, 0, 0], ["Ba", "2d", "1/3", "2/3", 0.5], ["I", "3f", 0.4072, 0, 0], ["I", "3g", 0.7431, 0, 0.5]], "relaxed_in": "r²SCAN+rVV10", "starting_structure": "a calculated one from the Materials Project"}, "ground_state": {"method": "r²SCAN+rVV10", "program": "dft", "energy_above_hull_meV_per_atom": 0, "magnetic_order": "none"}, "notes_on_the_results": {"notes": ["The bands are r²SCAN's, corrected by a fit to HSE06's own levels at 36 k-points. Near the edges the fit misses a point that is left out of it by about 1 meV, on average.", "The bands have a gap of 3.50 eV, against a gap of 3.06 eV in r²SCAN with spin–orbit coupling.", "Within 0.3 eV of their bottom, the conduction bands have minima at Γ (one valley).", "A null Seebeck coefficient at one doping is where the Fermi level would lie over 0.5 eV beyond the gap, which wasn't calculated."]}, "run_times": {"this_property": ["r²SCAN single point, 2 runs (9 atoms): 14 s (45 k-points) and 18 s (128 k-points) on 4 vCPUs (AMD EPYC).", "r²SCAN single point with band energies, 2 runs (9 atoms, 45 k-points): 15 s (bands at 9 k-points) and 34 s (bands at 45 k-points) on 4 vCPUs (AMD EPYC).", "r²SCAN+SOC single point with band energies, 4 runs (9 atoms, 45 k-points): from 12 s (bands at 5 k-points) to 32 s (bands at 44 k-points) on 16 vCPUs (AMD EPYC), summing to 78 s.", "r²SCAN+SOC single point with band energies (9 atoms, 45 k-points, bands at 1 k-point): 25 s on 4 vCPUs (AMD EPYC).", "Gaussian-process model of a hybrid's correction to the bands, 3 runs: 1 to 2 s each on 4 vCPUs (AMD EPYC), summing to 4 s.", "HSE06+SOC single point with band energies, 3 runs (9 atoms, 16 k-points, light settings): from 2.6 min (bands at 9 k-points) to 5.2 min (bands at 12 k-points) on 32 vCPUs (AMD EPYC), summing to 11 min.", "BoltzTraP2, band interpolation and Boltzmann transport (9 atoms, 22 bands, 46 irreducible k-points): 5 s on 4 vCPUs (AMD EPYC).", "BoltzTraP2, band interpolation and search for valleys (9 atoms, 22 bands, 46 irreducible k-points): 2 s on 4 vCPUs (AMD EPYC).", "Together these used 6.1 vCPU-hours."]}}